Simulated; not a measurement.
{"formula": "KAuThSe3", "space_group": "Cmcm", "property": "Bader charges", "method": {"name": "r²SCAN+rVV10, with Bader's analysis of the density", "program": "our DFT code", "known_error": "In our tests on over 100 crystals, our DFT code's and VASP's mean charges of an element differed by 0.01 e in the median, and by about 0.3 e at most, in perchlorates, where our DFT code's match a calculation with all the electrons."}, "notes": ["Sites are numbered by element in the order of the structure's list, and are given only where an element's atoms differ by 0.05 e or more.", "A Bader charge is not an oxidation state: in a salt it's usually smaller, and in an alloy it also counts how the atoms share the space.", "Our own script averages the atoms' charges, and gives any maximum of the density on a bond between two like atoms of a non-metal or metalloid to those atoms.", "The values leave out spin–orbit coupling.", "The remaining notes are on the crystal's structure and ground state.", "The gap in r²SCAN+rVV10 is typically 20 to 30% too narrow, by our tests."], "structure": {"cell": {"a": 4.243, "b": 14.418, "c": 10.884}, "sites": [["K", "4c", 0, 0.2488, 0.25], ["Au", "4c", 0, 0.5382, 0.25], ["Th", "4a", 0, 0, 0], ["Se", "4c", 0, 0.9236, 0.25], ["Se", "8f", 0, 0.3643, 0.5506]], "relaxed_in": "r²SCAN+rVV10", "starting_structure": "a calculated one from the Open Quantum Materials Database"}, "values": {"mean_charges_e": {"K": 0.83, "Au": -0.23, "Th": 2.22, "Se": -0.94}, "charges_of_unlike_sites_e": {"Se1": -0.88, "Se2": -0.97}, "mean_basin_volumes_Å3": {"K": 21.1, "Au": 24.3, "Th": 21.3, "Se": 33.2}}, "ground_state": {"method": "r²SCAN+rVV10", "program": "our DFT code", "energy_above_hull_meV_per_atom": 7, "magnetic_order": "none"}, "run_times": {"this_property": ["Our DFT code, r²SCAN+rVV10 single point with Bader charges (12 atoms, 108 k-points): 60 s on 4 vCPUs (Intel Xeon)."]}}